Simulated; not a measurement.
{"material": "amorphous SiO₂/largely crystalline HfO₂ with an oxide layer of 50% La and 50% Li", "family": "dipole layers between amorphous silica and largely crystalline hafnia", "design": {"dopant": "La", "codopant": "Li", "share": 50}, "added_cations_1e14_per_cm2": {"La": 3.63, "Li": 3.63}, "method": "Learned potentials made this structure. NEP89 quenched the two films, and PET-MAD relaxed them, and then, with every mass set to 25 u, melted the middle of the stack at 5000 K, held it at 3200 K for 4.5 ps, cooled it to 1400 K in 9 ps and then to 100 K, and relaxed it. r²SCAN at 500 eV (PAW, Γ point, dipole correction) then relaxed it for up to 12 steps, towards 0.12 eV/Å. Atoms tagged 0 stayed where the potentials put them, and those tagged 2 moved as one body. The undoped stacks' and crystalline oxides' values were calculated beforehand in the DFT code, with the same PAW files. A threshold shift is the vacuum step of a blank, which is the same stack with a layer of HfO₂, less this stack's.", "check_against_measurements": "This method missed its check: for six elements, differences between mean shifts were 0.32 V off, where 0.25 was allowed and predicting no change gives 0.44. That supports a large change's direction, and not its size. The other quantities are unchecked. No measured shift was compared for Li.", "limits": "There is no silicon channel, gate metal or fixed charge, and the layer was put at the interface by hand. The potentials have no explicit long-range electrostatics. PET-MAD's energies favour large dipoles more than r²SCAN's do, so it probably exaggerates differences between layers. The slab's free faces can set its gap. The melt's height is fixed by an assumed volume for each oxide, which the added thickness mostly repeats.", "note": "This is one small glass. Its step scatters from glass to glass by 0.6 to 1.2 V, depending on the layer, so only the mean of many is a prediction. A state's shares are as the DFT code divides it among the atoms, and another division would give other shares.", "zero_of_the_shifts": "The blank only adds HfO₂ to HfO₂, which should shift nothing, yet its vacuum step lies 0.26 ± 0.05 V from that of the stack with no layer, for an unknown cause. So the zero of these shifts is unsure by about that much, and those from the blank were mostly more negative than the measured ones.", "threshold_shift_of_all_cells_V": {"mean": -0.989, "standard_error": 0.079, "cells": 128, "mean_from_the_stack_with_no_layer": -0.724}, "r2SCAN": {"vacuum_step_hafnia_less_silica_eV": -1.371, "slab_gap_eV": 3.855, "highest_filled_state_shares": {"O": 0.94, "Si": 0.04, "Hf": 0.0, "Li": 0.02, "La": 0.01}, "lowest_empty_state_shares": {"O": 0.03, "Si": 0.0, "Hf": 0.0, "Li": 0.0, "La": 0.96}, "threshold_shift_V": -0.222, "largest_force_left_eV_per_angstrom": 0.391, "dopants": {"La": {"effective_coordination_number": 5.13, "oxygen_bond_angstrom": 2.445, "share_of_its_oxygens_on_Si": 0.35, "share_of_its_oxygens_on_Hf": 0.75}, "Li": {"effective_coordination_number": 2.56, "oxygen_bond_angstrom": 1.848, "share_of_its_oxygens_on_Si": 1.0, "share_of_its_oxygens_on_Hf": 0.0}}, "Si_O_Si_bridges": 40, "oxygens_on_one_Si": 16, "O_O_bonds": 0}, "structure_from_the_learned_potentials": {"cell_angstrom": [10.5, 10.5, 28.0], "elements": "O O O Si O Si O Si O O O Si Si O Si O Si O O Si O O O Si Si O O O Si Si O Si O Si O Si O Si O Si O O Si O Si O O O O Si O O O O O O O O O O Si O Si O Si O O O O O Si O O O O O Hf O Hf Hf Hf Hf O O O O Hf O O Hf O O Hf O O Hf O O Hf O O O Hf O O O O Hf O Hf Hf O O O Hf O Hf O Hf O Hf O O Hf O O O O O O O O O O Hf Hf O Hf O Hf O O Hf O Li O Li La O O O Li O La La O La Li O O", "tags": "0001011001011100000101101101110001101010100110110100101011000011010100011111211122112121222222122211211121212212221112121112222121121121221221121111111111111111", "positions_angstrom": [[5.747, 2.725, 7.468], [1.735, 3.892, 5.499], [0.318, 4.396, 7.646], [6.388, 2.981, 8.982], [6.294, 5.914, 7.328], [8.432, 3.66, 12.732], [2.17, 3.922, 9.648], [0.259, 4.372, 6.018], [9.318, 0.576, 5.238], [7.292, 6.943, 17.617], [5.131, 6.697, 5.232], [0.513, 8.613, 11.649], [1.063, 4.862, 9.059], [0.536, 3.129, 13.985], [8.843, 1.992, 5.898], [10.344, 5.91, 5.615], [7.461, 5.685, 8.43], [9.013, 8.357, 5.878], [1.593, 8.544, 7.602], [8.158, 9.268, 12.484], [6.5, 4.325, 5.277], [5.734, 9.146, 9.567], [1.566, 9.46, 12.527], [5.953, 2.95, 5.879], [1.784, 7.914, 9.06], [9.388, 4.981, 12.574], [3.918, 0.04, 8.464], [10.466, 5.158, 10.276], [3.759, 7.52, 15.389], [4.375, 8.96, 8.814], [9.634, 3.344, 5.408], [9.035, 6.769, 6.08], [1.346, 0.962, 8.27], [1.801, 4.076, 13.852], [7.591, 0.159, 11.673], [6.416, 5.857, 5.699], [0.696, 8.546, 10.054], [2.049, 9.017, 6.119], [7.091, 1.64, 9.663], [10.226, 0.905, 8.301], [7.191, 6.324, 9.858], [4.352, 7.884, 7.571], [3.193, 3.701, 6.227], [1.676, 6.35, 8.806], [0.236, 5.516, 11.821], [0.735, 9.336, 5.262], [3.192, 8.337, 9.751], [3.233, 3.337, 13.616], [9.304, 1.963, 7.467], [8.34, 1.295, 10.693], [8.743, 6.346, 7.652], [9.842, 10.011, 7.574], [1.616, 4.944, 12.484], [4.4, 3.028, 5.314], [3.438, 3.712, 17.006], [3.531, 5.275, 6.708], [5.216, 3.382, 10.04], [8.548, 2.878, 14.163], [7.236, 1.981, 5.563], [2.794, 10.474, 6.227], [9.833, 9.723, 5.974], [7.792, 6.409, 5.124], [2.621, 5.1, 16.687], [8.083, 1.85, 16.596], [3.943, 6.858, 6.335], [9.641, 0.895, 9.826], [7.516, 4.09, 8.747], [4.461, 6.784, 14.126], [2.828, 7.73, 5.521], [3.059, 2.506, 7.35], [2.815, 0.906, 7.579], [9.592, 9.312, 11.801], [1.513, 5.462, 17.82], [4.283, 1.179, 17.045], [1.884, 1.542, 15.425], [2.423, 8.466, 15.235], [0.387, 5.594, 22.445], [7.187, 4.239, 17.514], [0.406, 7.308, 18.534], [2.021, 10.199, 14.309], [2.138, 8.258, 21.341], [7.386, 5.594, 22.445], [5.58, 2.901, 19.202], [5.542, 3.038, 14.8], [7.387, 6.847, 20.862], [10.008, 7.194, 16.463], [9.136, 8.258, 21.344], [9.673, 5.569, 18.708], [7.384, 4.123, 21.058], [5.633, 3.007, 21.348], [0.385, 9.373, 21.058], [9.135, 4.446, 22.873], [7.388, 0.342, 22.451], [7.384, 1.596, 20.87], [7.65, 5.429, 15.166], [0.386, 0.341, 22.452], [5.641, 9.695, 22.873], [2.136, 4.444, 22.875], [0.222, 3.81, 18.48], [2.032, 3.171, 19.268], [7.389, 9.375, 21.054], [9.22, 8.176, 19.277], [8.707, 5.682, 16.913], [6.23, 0.15, 18.578], [5.631, 1.639, 22.824], [10.474, 0.124, 14.918], [2.134, 6.887, 22.813], [7.471, 9.039, 18.578], [5.636, 6.89, 22.815], [3.885, 5.594, 22.444], [7.478, 1.765, 18.578], [3.883, 4.121, 21.055], [9.134, 9.693, 22.876], [9.138, 1.637, 22.824], [3.858, 2.016, 15.279], [2.07, 8.156, 19.206], [7.23, 3.426, 15.625], [2.133, 1.634, 22.826], [9.596, 9.107, 15.888], [5.633, 4.449, 22.87], [10.32, 2.127, 15.557], [0.343, 9.37, 17.534], [4.902, 8.484, 16.055], [2.134, 3.004, 21.35], [0.386, 6.846, 20.86], [3.886, 6.847, 20.86], [2.138, 9.692, 22.871], [3.577, 6.426, 16.643], [9.138, 6.888, 22.817], [9.079, 2.948, 19.289], [0.336, 1.85, 17.581], [0.386, 1.594, 20.868], [9.912, 3.97, 16.55], [7.846, 9.254, 16.634], [9.134, 3.006, 21.349], [3.698, 2.214, 18.639], [3.883, 1.595, 20.868], [5.639, 8.258, 21.341], [3.839, 0.408, 14.142], [3.888, 0.342, 22.451], [3.891, 9.374, 21.057], [5.698, 8.12, 19.239], [0.421, 0.373, 18.881], [0.386, 4.121, 21.058], [7.8, 6.092, 11.564], [8.745, 2.57, 11.578], [3.653, 3.349, 9.033], [3.971, 9.364, 18.164], [2.467, 0.525, 18.886], [8.828, 0.247, 18.904], [0.335, 7.087, 12.17], [5.952, 0.202, 10.384], [7.184, 8.001, 12.251], [6.062, 5.67, 18.997], [6.651, 7.571, 14.781], [6.953, 4.318, 12.489], [4.776, 4.347, 12.172], [6.653, 7.913, 10.41], [8.383, 9.159, 14.104], [1.964, 4.993, 15.196]]}, "structure_after_r2SCAN": {"cell_angstrom": [10.5, 10.5, 28.0], "elements": "O O O Si O Si O Si O O O Si Si O Si O Si O O Si O O O Si Si O O O Si Si O Si O Si O Si O Si O Si O O Si O Si O O O O Si O O O O O O O O O O Si O Si O Si O O O O O Si O O O O O Hf O Hf Hf Hf Hf O O O O Hf O O Hf O O Hf O O Hf O O Hf O O O Hf O O O O Hf O Hf Hf O O O Hf O Hf O Hf O Hf O O Hf O O O O O O O O O O Hf Hf O Hf O Hf O O Hf O Li O Li La O O O Li O La La O La Li O O", "tags": "0001011001011100000101101101110001101010100110110100101011000011010100011111211122112121222222122211211121212212221112121112222121121121221221121111111111111111", "positions_angstrom": [[5.747, 2.725, 7.468], [1.735, 3.892, 5.499], [0.318, 4.396, 7.646], [6.336, 3.024, 8.967], [6.294, 5.914, 7.328], [8.139, 3.762, 12.484], [2.056, 3.913, 9.744], [0.259, 4.372, 6.018], [9.318, 0.576, 5.238], [6.715, 6.978, 17.166], [5.131, 6.697, 5.232], [-0.059, 8.624, 11.322], [1.016, 4.886, 9.066], [0.101, 3.063, 13.497], [8.843, 1.992, 5.898], [10.344, 5.91, 5.615], [7.461, 5.685, 8.43], [9.013, 8.357, 5.878], [1.593, 8.544, 7.602], [7.802, 9.223, 12.199], [6.5, 4.325, 5.277], [5.771, 9.184, 9.464], [0.606, 9.8, 12.191], [5.953, 2.95, 5.879], [1.789, 7.896, 9.044], [9.051, 5.127, 12.389], [3.918, 0.04, 8.464], [10.312, 5.288, 10.128], [3.197, 7.535, 14.934], [4.376, 8.959, 8.804], [9.634, 3.344, 5.408], [9.035, 6.769, 6.08], [1.346, 0.962, 8.27], [1.386, 3.992, 13.539], [7.58, 0.292, 11.665], [6.416, 5.857, 5.699], [0.57, 8.501, 9.878], [2.049, 9.017, 6.119], [7.016, 1.635, 9.567], [10.226, 0.905, 8.301], [7.164, 6.372, 9.816], [4.352, 7.884, 7.571], [3.193, 3.701, 6.227], [1.772, 6.319, 8.83], [-0.07, 5.653, 11.688], [0.735, 9.336, 5.262], [3.171, 8.378, 9.754], [2.802, 3.272, 13.255], [9.304, 1.963, 7.467], [8.271, 1.363, 10.596], [8.743, 6.346, 7.652], [9.842, 10.011, 7.574], [1.289, 5.076, 12.353], [4.4, 3.028, 5.314], [3.116, 3.88, 16.857], [3.531, 5.275, 6.708], [5.115, 3.407, 9.956], [8.156, 2.917, 13.888], [7.236, 1.981, 5.563], [2.794, 10.474, 6.227], [9.833, 9.723, 5.974], [7.792, 6.409, 5.124], [2.131, 5.102, 16.415], [7.362, 1.854, 16.232], [3.943, 6.858, 6.335], [9.608, 0.89, 9.817], [7.516, 4.09, 8.747], [3.962, 6.707, 13.765], [2.828, 7.73, 5.521], [3.059, 2.506, 7.35], [2.815, 0.906, 7.579], [8.856, 8.777, 11.062], [0.982, 5.423, 17.515], [3.755, 1.186, 16.635], [1.461, 1.608, 15.037], [1.858, 8.471, 14.668], [-0.175, 5.511, 22.039], [6.607, 4.309, 17.097], [-0.121, 7.248, 18.189], [1.438, 10.277, 13.907], [1.576, 8.176, 20.935], [6.824, 5.512, 22.039], [5.058, 2.818, 18.81], [5.069, 3.047, 14.32], [6.825, 6.764, 20.456], [9.54, 7.138, 16.142], [8.574, 8.175, 20.938], [9.105, 5.525, 18.34], [6.822, 4.04, 20.652], [5.071, 2.924, 20.941], [-0.177, 9.29, 20.652], [8.572, 4.364, 22.467], [6.825, 0.26, 22.045], [6.822, 1.513, 20.464], [7.149, 5.491, 14.78], [-0.176, 0.259, 22.046], [5.079, 9.612, 22.467], [1.574, 4.362, 22.469], [-0.355, 3.779, 18.112], [1.453, 3.098, 18.869], [6.827, 9.293, 20.648], [8.657, 8.112, 18.872], [8.168, 5.695, 16.544], [5.669, 0.043, 18.139], [5.069, 1.556, 22.418], [9.984, 0.198, 14.705], [1.572, 6.804, 22.407], [6.927, 8.951, 18.138], [5.074, 6.807, 22.409], [3.323, 5.512, 22.037], [6.893, 1.668, 18.192], [3.32, 4.038, 20.649], [8.572, 9.611, 22.47], [8.576, 1.554, 22.418], [3.449, 1.91, 14.806], [1.567, 8.067, 18.836], [6.712, 3.456, 15.238], [1.571, 1.552, 22.42], [9.203, 9.054, 15.564], [5.071, 4.366, 22.463], [9.867, 2.19, 15.153], [-0.107, 9.316, 17.229], [4.3, 8.538, 15.605], [1.572, 2.921, 20.944], [-0.176, 6.763, 20.454], [3.324, 6.764, 20.454], [1.576, 9.61, 22.465], [2.926, 6.519, 16.231], [8.576, 6.805, 22.411], [8.516, 2.871, 18.882], [-0.198, 1.842, 17.166], [-0.176, 1.512, 20.462], [9.323, 3.961, 16.177], [7.401, 9.231, 16.173], [8.572, 2.924, 20.943], [3.163, 2.209, 18.232], [3.321, 1.513, 20.462], [5.077, 8.176, 20.935], [3.311, 0.353, 13.659], [3.326, 0.259, 22.045], [3.328, 9.292, 20.651], [5.13, 8.048, 18.832], [-0.125, 0.384, 18.488], [-0.176, 4.039, 20.652], [7.42, 6.114, 11.557], [8.614, 2.732, 11.341], [3.511, 3.297, 9.057], [3.406, 9.324, 17.792], [1.916, 0.498, 18.464], [8.276, 0.177, 18.468], [0.06, 7.209, 12.089], [5.78, 0.302, 10.201], [6.547, 8.235, 12.114], [5.425, 5.613, 18.549], [6.17, 7.671, 14.471], [6.65, 4.362, 12.242], [4.4, 4.472, 12.034], [7.06, 8.126, 10.046], [8.347, 8.923, 13.687], [1.453, 4.732, 14.987]]}, "run_times": ["melt and quench of 2 cells with the learned potential PET-MAD, 64 runs (160 atoms): 3,018 to 5,734 s each on 4 vCPUs (AMD EPYC, Intel Xeon).", "r²SCAN relaxation, 128 runs (160 atoms): 147 to 932 s each on 16 vCPUs (AMD EPYC, Intel Xeon).", "HSE06 single point, 4 runs (160 atoms): 391 to 880 s each on 16 vCPUs (AMD EPYC, Intel Xeon)."]}